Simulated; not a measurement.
{"formula": "HoRh", "space_group": "Pm-3m", "property": "electron–phonon coupling and superconductivity", "method": {"name": "Harmonic phonons and their coupling to the electrons by linear response in r²SCAN, without spin–orbit coupling, and then the isotropic Eliashberg equations, with an assumed μ* of 0.13, the conventional value (arXiv:cond-mat/9604124), which we take at the phonons' root mean square energy", "program": "our DFT code", "known_error": "In our tests on 39 superconductors it gave 0.3 to 5.5 times the measured transition temperature, and typically 1.3 times, on 20 its λ was typically 1.5 times the value inferred from experiment, and a few metals that hardly superconduct, or don't, got transitions of up to 12 K, but no crystal in those tests has 4f moments."}, "notes": ["The mesh of phonons stands for a supercell 14 Å wide. The electrons' smearing of 0.4 eV, with which the phonons were calculated, can hide a weak charge-density wave. For the sums over the Fermi surface, the phonons and their coupling were interpolated onto a much denser mesh.", "With an eighth of the points on the mesh for the Fermi surface, λ comes out within 1%. The full mesh's density of states is within 3% of the converged one. The phonons' own mesh wasn't refined. At q = (0.5, 0, 0) and q = (0.5, 0.5, 0) in the reciprocal axes of the cell that is given, where a distortion would double the primitive cell, the phonons are merely interpolated, so an instability there could be missed.", "The 4f moments of Ho, which would break the pairs and could remove any transition, are left out.", "A transition temperature of zero means that none was found down to 0.1 K.", "The remaining notes are on the crystal's structure and ground state.", "Ho is calculated as trivalent, with its 4f electrons held in the core, so their moment and levels are left out. Its PAW file is pslibrary's, regenerated with an added f projector that was set by agreement with VASP."], "values": {"electron_phonon_coupling_lambda": 0.11, "lambda_by_the_element_that_moves": {"Ho": 0.07, "Rh": 0.05}, "three_lowest_branches_share_of_lambda_percent": 70, "most_strongly_coupled_share_of_the_zone_that_gives_half_of_lambda_percent": 19, "superconducting_temperature_without_4f_moments_K": 0.0, "superconducting_temperature_at_other_mu_star_without_4f_moments_K": {"0.10": 0, "0.16": 0}, "superconducting_temperature_anisotropic_without_4f_moments_K": 0.0, "sommerfeld_coefficient_with_phonon_enhancement_mJ_per_K2_per_mol_of_formula_units": 2.3, "states_of_both_spins_at_fermi_level_per_eV_per_atom": 0.43, "plasma_energy_eV": 4.7, "root_mean_square_fermi_speed_1e6_m_per_s": 0.61, "coupling_weighted_logarithmic_mean_phonon_energy_meV": 9.4, "coupling_weighted_root_mean_square_phonon_energy_meV": 12, "lambda_times_mean_square_phonon_energy_meV2": 16, "phonon_energy_below_which_half_of_lambda_lies_meV": 10, "highest_phonon_energy_meV": 20}, "structure": {"cell": {"a": 3.381}, "sites": [["Ho", "1a", 0, 0, 0], ["Rh", "1b", 0.5, 0.5, 0.5]], "relaxed_in": "r²SCAN", "starting_structure": "a measured one from the Crystallography Open Database"}, "ground_state": {"method": "r²SCAN", "program": "our DFT code", "energy_above_hull_meV_per_atom": 0, "magnetic_order_without_4f_moments": "none"}, "run_times": {"this_property": ["Our DFT code, r²SCAN single point (2 atoms, 256 k-points): 5 s on 4 vCPUs (Intel Xeon).", "Our DFT code, r²SCAN relaxation, 2 runs (2 atoms): 11 s (2,916 k-points, 4 steps) and 11 s (5,488 k-points, 2 steps) on 4 vCPUs (Intel Xeon).", "Our DFT code, r²SCAN DFPT electron–phonon coupling with its ground state, Boltzmann resistivity and Eliashberg equations (2 atoms, 1,458 k-points, 54-point q-mesh, 27,648-point fine k- and q-mesh): 3.5 min on 16 vCPUs (Intel Xeon).", "Together these used 58 vCPU-minutes."]}}